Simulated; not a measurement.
{"formula": "LiFeI4", "space_group": "P-42c", "property": "magnetic ordering temperature, exchange couplings and magnons", "method": {"name": "r²SCAN+U+rVV10 (U = 2.5 eV on Fe) fit to collinear orders' energies, with a classical Monte Carlo", "program": "The DFT code and UppASD 6.0.2", "known_error": "On oxides and fluorides with a U it was mostly too low, and came within a quarter of the measured ordering temperature for 7 of 9 in our first test but only 1 of 11 in a second, where it gave 0.1 to 2 times the measured one, and it was far too high for a ferromagnetic iodide."}, "notes": ["These values belong to the calculated collinear order, which may well not be the real one, and another order would have others.", "The couplings are from the energies of collinear orders, with the relaxed crystal held. 11 runs were made, in cells of up to 24 atoms. The k-meshes have 12 to 18 points.", "The model leaves out anisotropy, which can hold a collinear order against a small gain.", "The Curie–Weiss temperature is much rougher than an ordering temperature, and can have the wrong sign where couplings compete.", "A coupling's neighbours are the number of such pairs that an atom of its first site has, on average.", "With the same couplings, quantum spins S would have mean-field and Curie–Weiss temperatures (S + 1)/S times as large as these classical ones.", "With a U the couplings and magnons may still be too strong. Classical spins order too low, which can hide that in the temperature.", "The values leave out spin–orbit coupling.", "The remaining notes are on the crystal's structure and ground state.", "In our tests on five chlorides and bromides, the gap in r²SCAN with a U was up to 1.5 eV too narrow.", "With spin–orbit coupling a gap in r²SCAN+U+rVV10 is usually too narrow, so it needn't be nearer the real one than the gap without.", "r²SCAN+U+rVV10 can choose the wrong magnetic order, or give one to a crystal that really has none."], "caution": "Some of these results are doubtful; see the notes after them.", "values": {"neel_temperature_K": null, "mean_field_temperature_K": null, "curie_weiss_temperature_K": -62, "model_keeps_the_order": false, "magnon_bandwidth_meV": null, "mean_spins_with_what_they_induce_μB": {"Fe": 5.0}, "chief_couplings": [{"pair": "Fe–Fe", "distance_Å": 6.23, "neighbours": 2, "spins": "parallel", "J_meV": -0.43}, {"pair": "Fe–Fe", "distance_Å": 6.23, "neighbours": 2, "spins": "parallel", "J_meV": -0.33}, {"pair": "Fe–Fe", "distance_Å": 7.33, "neighbours": 8, "spins": "opposed", "J_meV": -1.36}, {"pair": "Fe–Fe", "distance_Å": 8.81, "neighbours": 4, "spins": "parallel", "J_meV": -0.88}]}, "structure": {"cell": {"a": 6.23, "c": 11.718}, "sites": [["Li", "2e", 0, 0, 0], ["Fe", "2b", 0.5, 0, 0.25], ["I", "8n", 0.2512, 0.2688, 0.6274]], "relaxed_in": "r²SCAN+U+rVV10 (U = 2.5 eV on Fe)", "starting_structure": "a calculated one, made by putting other elements into a structure from the Materials Project or the Crystallography Open Database and relaxing it with the learned potential PET-OMat"}, "ground_state": {"method": "r²SCAN+U+rVV10", "program": "dft", "energy_above_hull_meV_per_atom": 64, "magnetic_order": "antiferromagnetic"}, "notes_on_the_results": {"notes": ["They are fitted to E = −Σ J e·e over pairs of unit vectors, so a positive J favours parallel spins. There are 4 couplings, out to 8.8 Å, which take in those of longer bonds. The fit misses the energies by 0.04 meV per spin, where those energies span 11 meV per spin.", "All of one atom's couplings add up to: Fe +5.88 meV. In such a sum each counts as positive where it favours this order. In the model, parallel spins lie 11 meV per spin above this order, with the structure held.", "Cooled in UppASD, the model ends in a spiral or canted state, 0.55 meV per spin below this order. That gain is 15.8% of the cooled state's energy. In that state the Fe–Fe pairs at 7.33 Å that are opposed in this order have a mean cosine of −0.66, and the Fe–Fe pairs at 8.81 Å that are parallel in this order have a mean cosine of −0.14.", "In a classical Monte Carlo (UppASD) the cooled state orders at 14 K, against 27 K in mean field. Since that state isn't the collinear order that was calculated, neither of its temperatures is given as a value."]}, "run_times": {"this_property": ["r²SCAN+U+rVV10 single point, 2 runs (12 atoms, 18 k-points, spin-polarised): 38 to 45 s each on 4 vCPUs (Intel Xeon).", "r²SCAN+U+rVV10 single point, 9 runs (24 atoms, spin-polarised): from 11 s (16 k-points) to 48 s (12 k-points) on 16 vCPUs, summing to 4.3 min.", "UppASD, classical Heisenberg Monte Carlo temperature scan with the model's ground state (2 spins and 16 couplings per cell, supercells of some thousands of spins): 24 s on 16 vCPUs (AMD EPYC).", "Together these used 81 vCPU-minutes."]}}